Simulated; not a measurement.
{"material": "amorphous SiO₂/largely crystalline HfO₂ with an oxide layer of 50% Ca and 50% Pr", "family": "dipole layers between amorphous silica and largely crystalline hafnia", "design": {"dopant": "Pr", "codopant": "Ca", "share": 50}, "added_cations_1e14_per_cm2": {"Ca": 3.63, "Pr": 3.63}, "method": "Learned potentials made this structure. NEP89 quenched the two films, and PET-MAD relaxed them, and then, with every mass set to 25 u, melted the middle of the stack at 5000 K, held it at 3200 K for 4.5 ps, cooled it to 1400 K in 9 ps and then to 100 K, and relaxed it. r²SCAN in our DFT code at 500 eV (PAW, Γ point, dipole correction) then relaxed it for up to 12 steps, towards 0.12 eV/Å. Atoms tagged 0 stayed where the potentials put them, and those tagged 2 moved as one body. The undoped stacks' and crystalline oxides' values were calculated beforehand in our DFT code, with the same PAW files. A threshold shift is the vacuum step of a blank, which is the same stack with a layer of HfO₂, less this stack's. The learned potential is poor for open 4f shells, so it melted La in place of Pr, and only the DFT relaxation tells the two apart. There Pr is trivalent, with its 4f electrons held in the core, so their levels are left out of the gap.", "check_against_measurements": "This method missed its check: for six elements, differences between mean shifts were 0.32 V off, where 0.25 was allowed and predicting no change gives 0.44. That supports a large change's direction, and not its size. The other quantities are unchecked. No measured shift was compared for Ca. No measured shift was compared for Pr.", "limits": "There is no silicon channel, gate metal or fixed charge, and the layer was put at the interface by hand. The potentials have no explicit long-range electrostatics. PET-MAD's energies favour large dipoles more than r²SCAN's do, so it probably exaggerates differences between layers. The slab's free faces can set its gap. The melt's height is fixed by an assumed volume for each oxide, which the added thickness mostly repeats.", "note": "This is one small glass. Its step scatters from glass to glass by 0.6 to 1.2 V, depending on the layer, so only the mean of many is a prediction. A state's shares are as our DFT code divides it among the atoms, and another division would give other shares.", "caution": "Some of these results are doubtful; see the notes after them.", "zero_of_the_shifts": "The blank only adds HfO₂ to HfO₂, which should shift nothing, yet its vacuum step lies 0.26 ± 0.05 V from that of the stack with no layer, for an unknown cause. So the zero of these shifts is unsure by about that much, and those from the blank were mostly more negative than the measured ones.", "threshold_shift_of_all_cells_V": {"mean": -0.807, "standard_error": 0.086, "cells": 125, "mean_from_the_stack_with_no_layer": -0.549}, "r2SCAN": {"vacuum_step_hafnia_less_silica_eV": 0.046, "slab_gap_eV": 3.753, "highest_filled_state_shares": {"Si": 0.0, "O": 0.94, "Hf": 0.04, "Pr": 0.0, "Ca": 0.02}, "lowest_empty_state_shares": {"Si": 0.23, "O": 0.64, "Hf": 0.01, "Pr": 0.04, "Ca": 0.08}, "threshold_shift_V": -1.419, "largest_force_left_eV_per_angstrom": 0.179, "dopants": {"Ca": {"effective_coordination_number": 5.0, "oxygen_bond_angstrom": 2.313, "share_of_its_oxygens_on_Si": 0.35, "share_of_its_oxygens_on_Hf": 0.6}, "Pr": {"effective_coordination_number": 4.91, "oxygen_bond_angstrom": 2.379, "share_of_its_oxygens_on_Si": 0.28, "share_of_its_oxygens_on_Hf": 0.67}}, "Si_O_Si_bridges": 45, "oxygens_on_one_Si": 6, "O_O_bonds": 0}, "structure_from_the_learned_potentials": {"cell_angstrom": [10.5, 10.5, 29.0], "elements": "Si Si Si O Si O Si O O O O Si Si Si Si O O Si O Si Si O O Si O Si O O Si O O Si O Si O Si Si O Si Si Si O O O O O O O O Si O O O O Si O O O O O O O O O O O O O O O O O O Hf Hf O O O O O O O O O Hf O O O O O O O O Hf O O O Hf O Hf O O Hf O Hf Hf Hf O O O Hf O O Hf Hf O O Hf O O Hf Hf O O O Hf Hf O O Hf Hf O Hf O O O O Hf Hf O O Hf O O O Pr O Ca O O O Ca O Pr O Pr Pr O Ca Ca O O", "tags": "101111000111011101011101101001101000010001110000010101001001000001010111211112112111222122212111221211221122222222112222112121111211212112121221111111111111111111", "positions_angstrom": [[2.056, 4.849, 13.57], [4.583, 10.281, 6.147], [4.429, 6.089, 10.562], [0.32, 2.483, 11.33], [0.272, 9.269, 11.694], [7.319, 3.628, 10.037], [7.96, 3.932, 8.533], [3.571, 0.845, 5.389], [2.392, 4.998, 7.651], [2.56, 1.607, 12.376], [5.679, 6.876, 9.698], [8.228, 6.137, 11.834], [2.43, 1.911, 5.906], [2.995, 0.297, 11.461], [5.658, 3.246, 10.094], [3.035, 0.796, 9.915], [4.439, 0.126, 7.75], [1.544, 2.873, 12.324], [9.932, 1.533, 7.405], [7.103, 3.133, 12.448], [9.524, 1.491, 11.304], [4.554, 6.628, 12.048], [4.771, 2.489, 8.928], [10.292, 6.978, 13.743], [4.763, 4.542, 10.36], [3.667, 1.329, 8.552], [3.095, 6.495, 9.763], [2.744, 3.464, 5.478], [8.448, 7.494, 6.704], [0.135, 8.41, 13.031], [1.809, 9.69, 11.482], [3.612, 7.319, 6.434], [1.165, 3.437, 13.853], [7.721, 10.218, 5.966], [0.664, 5.128, 5.785], [2.115, 6.365, 8.483], [6.062, 6.389, 8.173], [6.639, 3.022, 13.978], [2.249, 4.91, 6.026], [8.604, 1.15, 8.259], [9.87, 1.815, 5.802], [2.266, 4.33, 11.992], [10.186, 8.486, 10.403], [8.718, 6.271, 10.226], [9.361, 3.34, 5.464], [0.924, 1.578, 5.337], [7.606, 2.42, 8.074], [9.434, 7.773, 7.982], [8.337, 8.736, 5.663], [9.845, 7.211, 9.457], [4.711, 6.505, 7.312], [5.823, 2.522, 11.562], [7.852, 10.403, 7.578], [8.411, 2.224, 12.194], [9.651, 4.77, 6.208], [9.295, 4.494, 7.78], [0.654, 6.332, 9.156], [6.132, 10.405, 5.62], [3.072, 6.178, 5.378], [7.334, 4.781, 12.267], [4.128, 8.732, 5.848], [7.008, 7.414, 7.398], [8.808, 6.131, 5.873], [6.715, 4.896, 8.162], [2.352, 7.602, 7.444], [9.894, 0.1, 12.024], [8.712, 0.802, 5.222], [1.302, 6.265, 13.834], [2.51, 1.845, 7.533], [9.028, 1.078, 9.814], [7.421, 7.403, 12.306], [9.597, 5.939, 12.692], [8.606, 1.71, 23.704], [3.237, 6.924, 19.615], [8.268, 10.44, 19.58], [4.341, 6.734, 17.837], [7.08, 6.894, 17.905], [8.576, 3.461, 21.75], [1.644, 0.247, 18.557], [1.324, 5.114, 16.524], [0.922, 8.696, 23.778], [4.485, 8.66, 20.063], [7.188, 5.14, 19.66], [9.833, 6.993, 18.233], [4.731, 5.198, 22.234], [8.61, 8.702, 23.714], [8.574, 10.449, 21.758], [1.992, 8.641, 19.989], [5.851, 3.451, 21.938], [3.361, 1.702, 23.716], [8.579, 6.96, 21.749], [4.234, 1.7, 20.049], [0.606, 6.954, 21.949], [3.203, 3.603, 19.641], [4.257, 0.015, 18.049], [9.71, 5.123, 20.111], [3.362, 8.693, 23.704], [7.32, 6.951, 23.331], [1.998, 5.256, 19.832], [9.986, 5.206, 22.236], [7.016, 3.247, 17.882], [3.783, 9.308, 15.362], [7.315, 3.456, 23.33], [3.327, 6.932, 21.756], [8.288, 6.959, 19.555], [3.197, 10.266, 19.751], [9.986, 8.701, 22.247], [3.321, 10.455, 21.76], [3.322, 3.442, 21.751], [3.36, 5.189, 23.71], [9.987, 1.704, 22.243], [0.92, 1.704, 23.773], [0.917, 5.204, 23.768], [7.318, 10.453, 23.338], [2.783, 0.082, 16.56], [9.627, 10.218, 17.993], [0.599, 3.454, 21.952], [2.071, 10.449, 23.348], [6.171, 8.699, 23.762], [0.6, 10.451, 21.964], [8.359, 3.473, 19.614], [5.866, 5.284, 17.991], [6.166, 5.202, 23.76], [1.621, 3.101, 18.496], [8.607, 5.21, 23.701], [0.572, 5.249, 18.361], [5.736, 1.709, 18.435], [6.255, 5.044, 16.032], [7.051, 1.731, 19.96], [2.07, 6.946, 23.341], [0.556, 8.713, 18.543], [1.798, 7.06, 18.151], [4.73, 1.703, 22.24], [4.423, 3.5, 18.042], [6.168, 1.709, 23.763], [9.685, 1.712, 19.871], [9.753, 8.792, 20.15], [4.738, 8.697, 22.238], [0.111, 1.704, 17.807], [5.846, 10.452, 21.954], [9.625, 3.692, 17.934], [2.07, 3.45, 23.339], [5.852, 6.948, 21.94], [4.513, 5.233, 20.066], [9.594, 7.309, 15.104], [5.257, 0.55, 14.261], [3.378, 4.927, 14.471], [2.722, 3.34, 16.235], [1.377, 1.483, 16.247], [1.272, 9.058, 16.552], [7.272, 8.726, 19.762], [5.747, 8.472, 11.546], [4.085, 1.54, 15.854], [8.247, 3.651, 15.916], [4.377, 10.217, 12.011], [9.016, 9.783, 15.659], [2.533, 7.128, 15.981], [6.946, 0.2, 17.903], [5.781, 8.699, 18.05], [5.54, 5.3, 13.936], [7.12, 10.035, 14.689], [9.196, 1.661, 16.248]]}, "structure_after_r2SCAN": {"cell_angstrom": [10.5, 10.5, 29.0], "elements": "Si Si Si O Si O Si O O O O Si Si Si Si O O Si O Si Si O O Si O Si O O Si O O Si O Si O Si Si O Si Si Si O O O O O O O O Si O O O O Si O O O O O O O O O O O O O O O O O O Hf Hf O O O O O O O O O Hf O O O O O O O O Hf O O O Hf O Hf O O Hf O Hf Hf Hf O O O Hf O O Hf Hf O O Hf O O Hf Hf O O O Hf Hf O O Hf Hf O Hf O O O O Hf Hf O O Hf O O O Pr O Ca O O O Ca O Pr O Pr Pr O Ca Ca O O", "tags": "101111000111011101011101101001101000010001110000010101001001000001010111211112112111222122212111221211221122222222112222112121111211212112121221111111111111111111", "positions_angstrom": [[2.006, 4.71, 13.546], [4.583, 10.281, 6.147], [4.464, 6.151, 10.568], [0.268, 2.389, 11.298], [0.337, 9.142, 11.618], [7.318, 3.624, 10.035], [7.96, 3.932, 8.533], [3.571, 0.845, 5.389], [2.392, 4.998, 7.651], [2.503, 1.485, 12.368], [5.697, 6.858, 9.686], [8.258, 5.896, 11.827], [2.43, 1.911, 5.906], [2.975, 0.226, 11.386], [5.649, 3.259, 10.091], [2.99, 0.834, 9.891], [4.439, 0.126, 7.75], [1.494, 2.759, 12.29], [9.932, 1.533, 7.405], [7.099, 2.885, 12.43], [9.537, 1.325, 11.285], [4.512, 6.628, 12.08], [4.771, 2.489, 8.928], [10.293, 6.915, 13.684], [4.799, 4.566, 10.434], [3.667, 1.329, 8.552], [3.102, 6.48, 9.758], [2.744, 3.464, 5.478], [8.448, 7.494, 6.704], [0.335, 8.222, 12.9], [1.842, 9.582, 11.292], [3.612, 7.319, 6.434], [1.134, 3.288, 13.826], [7.721, 10.218, 5.966], [0.664, 5.128, 5.785], [2.115, 6.365, 8.483], [6.062, 6.389, 8.173], [6.586, 2.69, 13.935], [2.249, 4.91, 6.026], [8.604, 1.15, 8.259], [9.87, 1.815, 5.802], [2.197, 4.22, 11.956], [10.122, 8.407, 10.374], [8.731, 6.13, 10.213], [9.361, 3.34, 5.464], [0.924, 1.578, 5.337], [7.606, 2.42, 8.074], [9.434, 7.773, 7.982], [8.337, 8.736, 5.663], [9.816, 7.13, 9.441], [4.711, 6.505, 7.312], [5.802, 2.436, 11.507], [7.852, 10.403, 7.578], [8.364, 1.94, 12.172], [9.651, 4.77, 6.208], [9.295, 4.494, 7.78], [0.646, 6.289, 9.127], [6.132, 10.405, 5.62], [3.072, 6.178, 5.378], [7.483, 4.486, 12.348], [4.128, 8.732, 5.848], [7.008, 7.414, 7.398], [8.808, 6.131, 5.873], [6.715, 4.896, 8.162], [2.352, 7.602, 7.444], [9.972, -0.04, 11.998], [8.712, 0.802, 5.222], [1.25, 6.107, 13.89], [2.51, 1.845, 7.533], [9.024, 0.97, 9.795], [7.312, 7.016, 12.371], [9.649, 5.822, 12.652], [8.478, 1.405, 23.509], [3.118, 6.621, 19.468], [8.142, 10.16, 19.378], [4.231, 6.441, 17.641], [6.982, 6.629, 17.742], [8.448, 3.156, 21.555], [1.487, 0.015, 18.418], [1.241, 4.833, 16.376], [0.793, 8.391, 23.583], [4.345, 8.338, 19.906], [7.075, 4.803, 19.42], [9.714, 6.674, 18.044], [4.602, 4.893, 22.039], [8.481, 8.397, 23.519], [8.445, 10.144, 21.563], [1.848, 8.349, 19.811], [5.722, 3.147, 21.743], [3.232, 1.398, 23.521], [8.451, 6.655, 21.554], [4.108, 1.394, 19.74], [0.478, 6.65, 21.754], [3.103, 3.318, 19.471], [4.097, -0.482, 17.864], [9.579, 4.812, 19.909], [3.233, 8.388, 23.509], [7.192, 6.646, 23.135], [1.879, 4.939, 19.709], [9.858, 4.901, 22.04], [6.855, 2.932, 17.595], [3.638, 9.351, 14.937], [7.186, 3.151, 23.135], [3.199, 6.627, 21.561], [8.192, 6.652, 19.373], [3.039, 9.962, 19.572], [9.858, 8.396, 22.052], [3.192, 10.15, 21.564], [3.193, 3.138, 21.555], [3.231, 4.884, 23.515], [9.858, 1.399, 22.047], [0.791, 1.399, 23.578], [0.788, 4.899, 23.573], [7.189, 10.148, 23.143], [2.687, -0.219, 16.381], [9.517, 9.918, 17.795], [0.47, 3.149, 21.757], [1.943, 10.145, 23.153], [6.042, 8.394, 23.567], [0.471, 10.146, 21.769], [8.191, 3.104, 19.404], [5.775, 4.982, 17.781], [6.037, 4.898, 23.564], [1.504, 2.83, 18.314], [8.478, 4.905, 23.506], [0.465, 4.919, 18.24], [5.481, 1.375, 17.972], [6.236, 4.855, 15.818], [6.925, 1.364, 19.586], [1.941, 6.641, 23.146], [0.431, 8.39, 18.37], [1.658, 6.716, 18.043], [4.601, 1.398, 22.045], [4.303, 3.346, 17.862], [6.039, 1.404, 23.568], [9.571, 1.41, 19.665], [9.626, 8.475, 19.951], [4.609, 8.392, 22.042], [0.03, 1.397, 17.608], [5.717, 10.148, 21.759], [9.5, 3.358, 17.741], [1.942, 3.145, 23.144], [5.724, 6.643, 21.744], [4.397, 4.957, 19.896], [9.476, 7.406, 14.933], [5.033, 0.642, 14.092], [3.368, 4.763, 14.393], [2.672, 3.108, 16.146], [1.39, 1.248, 16.061], [1.367, 8.739, 16.477], [7.162, 8.461, 19.579], [5.817, 8.516, 12.286], [4.319, 1.371, 16.152], [8.177, 3.43, 15.765], [4.367, 10.218, 11.937], [8.454, 9.637, 15.628], [2.527, 6.787, 15.945], [6.822, -0.159, 17.456], [5.647, 8.363, 17.977], [5.539, 5.214, 13.76], [6.721, 9.747, 14.097], [9.128, 1.327, 15.986]]}, "notes_on_the_results": {"known_limit": "Where our DFT code holds a lanthanide's 4f shell in the core, it uses pslibrary's PAW files with an added f projector. That projector was set by agreement with VASP, so a repeat in VASP isn't wholly independent. "}, "run_times": ["melt and quench of 2 cells with the learned potential PET-MAD, 64 runs (162 atoms): 2,072 to 5,404 s each on 4 vCPUs (AMD EPYC, Intel Xeon).", "r²SCAN relaxation in our DFT code, 126 runs (162 atoms): 146 to 1,388 s each on 16 vCPUs (AMD EPYC, Intel Xeon).", "HSE06 single point in our DFT code, 4 runs (162 atoms): 453 to 1,267 s each on 16 vCPUs (AMD EPYC, Intel Xeon)."]}